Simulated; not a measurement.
{"formula": "UIBr3", "space_group": "C2/m", "property": "effective masses", "method": {"name": "r²SCAN+rVV10 without spin–orbit coupling or phonons, as the bare bands' conductivity masses, averaged over each edge's carriers at 300 K", "program": "The DFT code and BoltzTraP2 26.3.1"}, "notes": ["The layers lie in the ab plane.", "A carrier's mass is the harmonic mean over directions.", "The distance to the next band is the least at one k-point, among the states within 0.1 eV of the edge.", "The moments are held in their order, which a real crystal may have lost at 300 K. Another order, even of nearly the same energy, can halve or double a heavy mass.", "Values are capped at 50 mₑ. A heavier mass is only rough, and the interpolation's noise can make it far too light.", "In reality an actinide's 5f bands are much changed by spin–orbit coupling and by correlation, which are left out, so the figures for any edge that is made of them are only a rough guide.", "The remaining notes are on the crystal's structure and ground state.", "A partly filled 5f shell has several states in r²SCAN, and a calculation can end in one that is up to 0.1 eV per atom above the lowest, with another gap and another ranking of the magnetic orders.", "The ground state's moments on uranium are the spins alone, without the orbital moments that spin–orbit coupling brings. The real moments on uranium, and their order, may be quite different, or they may vanish.", "r²SCAN puts the filled 5f levels of uranium too high and the empty ones too low, so the real gap may be much wider than r²SCAN's, as it was by 1.5 to 2 eV in our tests of three dioxides.", "With spin–orbit coupling a gap in r²SCAN+rVV10 is usually too narrow, so it needn't be nearer the real one than the gap without.", "r²SCAN+rVV10 can choose the wrong magnetic order, or give one to a crystal that really has none."], "caution": "Some of these results are doubtful; see the notes after them.", "values": {"electron_mass_mₑ": 6.5, "electron_masses_by_direction_mₑ": {"along b": 3.1, "along a": 7.3, "normal to the ab plane": "over 50"}, "electron_mass_within_layers_mₑ": 4.4, "electron_density_of_states_mass_mₑ": 5.2, "effective_density_of_conduction_states_at_300_K_per_cm3": 3e+20, "distance_to_the_next_conduction_band_of_its_spin_eV": 0.11, "hole_mass_mₑ": 15, "hole_masses_by_direction_mₑ": {"along b": 8.4, "along a": 13, "normal to the ab plane": "over 50"}, "hole_mass_within_layers_mₑ": 10, "hole_density_of_states_mass_mₑ": 11, "effective_density_of_valence_states_at_300_K_per_cm3": 9.3e+20, "distance_to_the_next_valence_band_of_its_spin_eV": 0.01}, "structure": {"cell": {"a": 11.52, "b": 8.798, "c": 7.28, "beta": 95.61}, "sites": [["U", "4i", 0.2026, 0, 0.4329], ["I", "4i", 0.0654, 0, 0.767], ["Br", "4i", 0.3365, 0, 0.1562], ["Br", "8j", 0.1371, 0.3074, 0.3378]], "relaxed_in": "r²SCAN+rVV10", "starting_structure": "a calculated one, made by putting other elements into a structure from the Materials Project or the Crystallography Open Database and relaxing it with the learned potential PET-OMat"}, "ground_state": {"method": "r²SCAN+rVV10", "program": "dft", "energy_above_hull_meV_per_atom": 4, "magnetic_order": "antiferromagnetic"}, "notes_on_the_results": {"notes": ["Electrons: 3.13 mₑ along b, 7.33 along a and 310 normal to the ab plane, with a harmonic mean of 6.54. Within the layers the mass runs from 3.13 mₑ along b to 7.33 along a, with a harmonic mean of 4.39. Their density-of-states mass, with all bands and valleys, is 5.19 mₑ. At the edge's own wavevector, the next band of its spin lies 0.28 eV higher. Among the states within 0.1 eV of the edge, that vertical distance falls to about 0.11 eV.", "Holes: 8.41 mₑ along b, 13.2 along a and over 13000 normal to the ab plane, with a harmonic mean of 15.4. Within the layers the mass runs from 8.41 mₑ along b to 13.2 along a, with a harmonic mean of 10.3. Their density-of-states mass, with all bands and valleys, is 11.1 mₑ. At the edge's own wavevector, the next band of its spin lies 0.16 eV lower. Among the states within 0.1 eV of the edge, that vertical distance falls to about 0.01 eV.", "The gap of these bands, 0.87 eV, is well under HSE06's, 2.55, so their edges may be other states than the real ones, or have other shapes.", "The magnetic cell is twice as large as the crystal's primitive cell. That folds the bands, so the next band can be the same one, brought from another wavevector."], "on_the_method": {"known_error": "We have no test on magnets or on bands as narrow as its electrons' and holes', whose masses depend strongly on the functional, and whose real carriers often hop as small polarons."}}, "run_times": {"this_property": ["r²SCAN+rVV10 single point with band energies, 5 runs (20 atoms, 60 k-points, spin-polarised): from 53 s (bands at 1 k-point) to 3.0 min (bands at 182 k-points) on 16 vCPUs, summing to 9.2 min.", "BoltzTraP2, band interpolation and Boltzmann transport (20 atoms, 20 bands, 170 irreducible k-points): 4 s on 4 vCPUs (AMD EPYC).", "Together these used 2.4 vCPU-hours."]}}